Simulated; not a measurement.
{"formula": "Cs2GeSe4", "space_group": "C2/m", "property": "Seebeck coefficient against doping and temperature", "of": {"carriers": "electrons"}, "method": {"name": "Boltzmann equation at a constant relaxation time, on HSE06's bands with spin–orbit coupling, as our own script fitted them to its levels and r²SCAN's", "program": "The DFT code and BoltzTraP2 26.3.1", "known_error": "In our only tests with gaps over 1 eV in r²SCAN, on three oxides and TiCoSb, whose gaps reach 2.2 eV, it fell short of all 14 measured coefficients, typically by a third. Our checks add no k-points between the lines that a note describes, so a value can occasionally be off by several times what they show, above all where many bands cross near an edge, as in a supercell."}, "notes": ["Each mass is that of one parabolic band with as many electrons and the same conductivity or Seebeck coefficient.", "The values without an axis are for grains of all orientations side by side. In so low a symmetry the axes are the conductivity's principal ones, which are found anew at each doping and temperature.", "While one sign of carrier conducts, the coefficient depends on how the relaxation time changes with energy, and not on its length. The second set of values has scattering in proportion to the density of states, which in doped crystals missed measurements by more, nearly always falling short, and sometimes had the wrong sign.", "The highest power factor is sought among the dopings of 10¹⁷ to 10²¹ per cm³ that give the coefficient the carriers' own sign, and leave the Fermi level within 0.5 eV of the gap.", "Doping only moves the Fermi level in the static crystal's bands, which is crude at 10²¹ per cm³. Phonon drag and polarons are left out, and whether the crystal can be so doped or so heated isn't calculated.", "The remaining notes are on the crystal's structure and ground state.", "The gap in r²SCAN+rVV10 is typically 20 to 30% too narrow, by our tests."], "caution": "The crystal's structure or ground state is in some doubt; see the notes after the results.", "values": {"net_doping_per_cm3": [1e+18, 1e+19, 1e+20, 1e+21], "seebeck_coefficient_microvolt_per_K": {"300 K": [-580, -383, -190, -24], "600 K": [-643, -445, -247, -56], "900 K": [-678, -479, -281, -89]}, "seebeck_coefficient_with_scattering_by_density_of_states_microvolt_per_K": {"300 K": [-539, -343, -161, -22], "600 K": [-618, -420, -225, -35], "900 K": [-654, -456, -258, -60]}, "seebeck_coefficient_by_axis_microvolt_per_K": {"best conducting": {"300 K": [-588, -390, -197, -28], "600 K": [-650, -451, -253, -58], "900 K": [-682, -484, -285, -90]}, "second": {"300 K": [-561, -364, -172, 2], "600 K": [-621, -422, -224, -35], "900 K": [-656, -458, -259, -69]}, "third": {"300 K": [-566, -367, -172, -20], "600 K": [-631, -433, -236, -73], "900 K": [-679, -480, -284, -109]}}, "conductivity_over_relaxation_time_1e18_per_ohm_m_s": {"300 K": [0.033, 0.33, 3.2, 21], "600 K": [0.027, 0.27, 2.6, 18], "900 K": [0.022, 0.22, 2.1, 15]}, "conductivity_over_relaxation_time_by_axis_1e18_per_ohm_m_s": {"best conducting": {"300 K": [0.071, 0.71, 7.0, 52], "600 K": [0.062, 0.62, 6.1, 45], "900 K": [0.05, 0.5, 4.9, 36]}, "second": {"300 K": [0.021, 0.21, 1.9, 8.0], "600 K": [0.015, 0.15, 1.4, 7.2], "900 K": [0.01, 0.1, 0.98, 5.9]}, "third": {"300 K": [0.0076, 0.075, 0.7, 3.3], "600 K": [0.0055, 0.055, 0.52, 3.3], "900 K": [0.0042, 0.042, 0.41, 2.9]}}, "fermi_level_above_the_conduction_band_bottom_eV": {"300 K": [-0.11, -0.05, 0.02, 0.17], "600 K": [-0.28, -0.16, -0.03, 0.16], "900 K": [-0.47, -0.29, -0.1, 0.13]}, "conductivity_mass_in_electron_masses": {"300 K": [0.85, 0.85, 0.89, 1.3], "600 K": [1.0, 1.0, 1.1, 1.5], "900 K": [1.3, 1.3, 1.4, 1.9]}, "seebeck_mass_in_electron_masses": {"300 K": [2.0, 2.0, 1.9, 0.8], "600 K": [1.6, 1.6, 1.5, 0.95], "900 K": [1.4, 1.4, 1.4, 1.0]}, "highest_power_factor_over_relaxation_time_1e10_W_per_m_K2_s": {"300 K": 12, "600 K": 18, "900 K": 20}, "doping_at_that_power_factor_per_cm3": {"300 K": 1e+20, "600 K": 2e+20, "900 K": 3e+20}, "seebeck_coefficient_at_that_power_factor_microvolt_per_K": {"300 K": -166, "600 K": -185, "900 K": -189}, "gap_of_these_bands_eV": 2.54}, "structure": {"cell": {"a": 15.293, "b": 7.615, "c": 10.082, "beta": 121.8}, "sites": [["Cs", "4i", 0.0897, 0, 0.3555], ["Cs", "4i", 0.3407, 0, 0.2157], ["Ge", "4i", 0.3415, 0, 0.7966], ["Se", "4i", 0.182, 0, 0.7689], ["Se", "4i", 0.3736, 0, 0.5995], ["Se", "8j", 0.0863, 0.2489, 0.0319]], "relaxed_in": "r²SCAN+rVV10", "starting_structure": "a calculated one from the Materials Project"}, "ground_state": {"method": "r²SCAN+rVV10", "program": "dft", "energy_above_hull_meV_per_atom": 0, "magnetic_order": "none"}, "notes_on_the_results": {"notes": ["The bands are r²SCAN's, corrected by a fit to HSE06's own levels at 36 k-points. Near the edges the fit misses a point that is left out of it by about 5 meV, on average.", "The bands have a gap of 2.54 eV, against a gap of 2.00 eV in r²SCAN with spin–orbit coupling.", "Within 0.3 eV of their bottom, the conduction bands have minima at Γ (one valley), at a point near k = (0.43, 0, −0.62) (2 valleys, 0.01 eV higher), at a point near k = (0.5, 0, −0.35) (2 valleys, 0.22 eV higher) and at a point near k = (0.63, 0, 0.07) (2 valleys, 0.24 eV higher). Here k is in the reciprocal axes of the conventional cell. Valleys with a barrier of under 15 meV between them count as one. Where two bands cross, the interpolation can make the crossing look like a valley.", "The sums count the calculated bands' states within 1.2 eV of the band edges, with BoltzTraP2's limit on the Fermi function's argument (fd._FD_XMAX) set to 60. For the second set, our script finds the mean squared velocity at each energy in bins of 0.005 meV, on up to eight randomly shifted k-meshes.", "BoltzTraP2 interpolated the bands from 404 k-points that symmetry leaves distinct, and misses further points near the edges by about 1 meV. The crystal's lattice planes lie up to 8.6 Å apart, so each k-point near a band edge was put on a line of 16 across the zone, at right angles to those planes. As a check, the sums were repeated with lines of half as many, and with a Fourier series that is smoother from one line to the next, each time with other random shifts. That changes the given tables of Seebeck coefficients and conductivities by 4% or less, with a coefficient's size taken as at least 86 μV/K and at most 500.", "The remaining notes are on the crystal's structure and ground state.", "Learned potentials relaxed some other structures of this formula and put them higher, and DFT didn't calculate them, so one may still be lower."]}, "run_times": {"this_property": ["r²SCAN single point (14 atoms, 24 k-points): 13 s on 4 vCPUs (AMD EPYC).", "r²SCAN single point (14 atoms, 96 k-points): 8 s on 16 vCPUs (AMD EPYC).", "r²SCAN single point with band energies, 3 runs (14 atoms, 24 k-points): from 12 s (bands at 40 k-points) to 14 s (bands at 60 k-points) on 16 vCPUs (AMD EPYC), summing to 39 s.", "r²SCAN single point with band energies (14 atoms, 24 k-points, bands at 10 k-points): 17 s on 4 vCPUs (AMD EPYC).", "r²SCAN+SOC single point with band energies, 7 runs (14 atoms, 24 k-points): from 20 s (bands at 4 k-points) to 90 s (bands at 76 k-points) on 16 vCPUs (Intel Xeon), summing to 6.5 min.", "Gaussian-process model of a hybrid's correction to the bands, 3 runs: 2 s each on 4 vCPUs (AMD EPYC), summing to 6 s.", "HSE06+SOC single point with band energies, 5 runs (14 atoms, 12 k-points, bands at 6 k-points, light settings): 2.1 to 2.9 min each on 32 vCPUs (Intel Xeon), summing to 12 min.", "r²SCAN+SOC single point with band energies, 3 runs (14 atoms, 24 k-points): from 71 s to 4.1 min (both of those: bands at 74 k-points) on 16 vCPUs (Intel Xeon), summing to 7.5 min.", "BoltzTraP2, band interpolation and Boltzmann transport, 3 runs (14 atoms, 13 bands): from 10 s to 11 s (both of those: 404 irreducible k-points) on 4 vCPUs (AMD EPYC), summing to 32 s.", "BoltzTraP2, band interpolation and search for valleys (14 atoms, 13 bands, 189 irreducible k-points): 2 s on 4 vCPUs (AMD EPYC).", "Together these used 10 vCPU-hours."]}}